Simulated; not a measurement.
{"formula": "Y6MoO12", "space_group": "R-3", "property": "point defect", "of": {"defect": "F on O's site", "site": ["O", "18f", 0.038, 0.1828, 0.8879]}, "method": {"name": "r²SCAN supercell at one k-point, searched from several starting structures in PBEsol, corrected for its size, and set against HSE06's band edges", "program": "VASP 6.6.1, with our DFT code for the band edges and the permittivity, and pydefect 0.10.1 for the correction", "known_error": "Twenty donors' levels were 0.15 eV from measured ones on average, but the seven deeper than 0.1 eV were 0.4 off and the worst 1.4; formation energies were 0.5 eV off for Schottky and Frenkel pairs, nearly all in halides, and a like calculation of neutral oxygen vacancies was 0.8 eV off."}, "notes": ["Only the nearest neighbours are listed, so longer bonds may be left out. An element's sites are numbered in the order in which the structure lists them.", "The remaining notes are on the crystal's structure and ground state.", "The gap in r²SCAN is typically 20 to 30% too narrow, by our tests."], "caution": "Some of these results are doubtful; see the notes after them.", "structure": {"cell": {"a": 9.75, "c": 9.326}, "sites": [["Y", "18f", 0.0424, 0.2551, 0.6439], ["Mo", "3a", 0, 0, 0], ["O", "18f", 0.032, 0.2235, 0.4003], ["O", "18f", 0.038, 0.1828, 0.8879]], "relaxed_in": "r²SCAN", "starting_structure": "a calculated one from the Materials Cloud three-dimensional crystals database, as copied in the data set Massive Atomic Diversity"}, "values": {"stable_charges": null, "transition_levels": null, "formation_energy_with_fermi_level_at_valence_band_top_eV": null, "formation_energy_with_fermi_level_in_mid_gap_eV": null}, "ground_state": {"method": "r²SCAN", "program": "our DFT code", "energy_above_hull_meV_per_atom": 0, "magnetic_order": "none"}, "notes_on_the_results": {"notes": ["Charges from +1 to −1 were calculated, in a supercell of 76 atoms whose images lie 9.8 Å apart. There, at one mean-value k-point, away from Γ, VASP relaxed 25 defect structures with PBEsol, and then, with r²SCAN, the best at each charge that the defect held. A relaxation stops, often at its first step in the second functional, once it is predicted to gain under 4 meV more in the first or 8 meV in the second, and that gain is counted. One that runs out of steps may have up to 50 meV left. The size correction (after Kumagai and Oba) uses a static permittivity of 18 to 32 by axis. Each of two sites of O had its own search through the charges. The numbers here are for the site O2, on which the defect costs least in PBEsol at a charge of +1.", "The band edges are HSE06's, by our DFT code, 3.6 eV apart. Aligned by the mean electrostatic potential, HSE06's valence-band top lies 0.75 eV below r²SCAN's, and its conduction-band bottom 0.26 eV above r²SCAN's, whose gap is 2.64 eV with the supercell's settings. Unless it is said below, a deep level stays put while those edges move, so its depth changes by that edge's shift.", "The defect's levels aren't settled, since at a charge of 0 and −1 a run didn't finish or didn't settle.", "The study goes on without counting those runs of the defect, so none of the numbers below is settled. That leaves no calculated state at a charge of −1, though one there may be stable. It may lie far lower, so any formation energy below may be far too high, and any charge beyond those that were calculated is a guess. As the Fermi level rises through the gap, the defect's charge goes from +1 to 0. (+1/0) lies 2.59 eV above the valence-band top and 1.05 eV below the conduction-band bottom: its electron traps itself on a single Mo (one with 1 F and 5 O neighbours). That comes from the closed shell's own orbital, counted from the band edge, which avoids the self-interaction that spreads such a carrier. This level moves with that edge, so HSE06's shift is no part of its depth.", "At a charge of +1, it has 1 Mo at 2.32 Å, 3 Y at 2.36 to 2.68 Å and 4 O at 2.64 to 2.82 Å, where O had 1 Mo at 1.93 Å, 3 Y at 2.38 to 2.67 Å and 4 O at 2.65 to 2.93 Å. At a charge of 0 the defect has the trapped electron. 70% of its orbital is on one Mo, with 21% in all on three O nearby. The Mo's 5 bonds to O, of 1.79 to 1.91 Å, lengthen by between 0.00 and 0.11 Å, and its bond to F, of 2.32 Å, shortens by 0.04 Å.", "Formation energy, not settled: −0.66 eV with the Fermi level in mid-gap (−2.49 eV at the valence-band top and 0.11 eV at the conduction-band bottom), under the conditions of growth that favour the defect most, with chemical potentials, counted from the elements at 0 K, of −4.22 eV for F and −2.55 eV for O, in equilibrium with solid Y₂O₃ from the Materials Project, solid YOF from the Materials Project and solid Y₅Mo₂O₁₂ from the Materials Project. Where the energy is below zero, the defect would form until it had moved the Fermi level.", "At a charge of 0 the defect can capture a hole from the valence-band top, which frees 2.59 eV. Its luminescence isn't settled, since its levels aren't, so these numbers are only for information. The atoms then move, by 1.9 amu^½ Å in mass-weighted distance, and give 0.94 eV to phonons, so the emission peaks at 1.66 eV. Of that relaxation, 0.31 eV is the correction for the cell's size, mostly for the ions' polarisation beyond it. The motion and its forces are only those within the cell. By the forces that set off that motion, the phonons' mean energy is 69 meV, and so the Huang–Rhys factor is 14. That makes the band 0.60 eV wide at half its height in the cold, and 0.64 eV at 300 K. The two states' parabolas cross 0.73 eV up, which is the classical barrier to capture without light. Any error in HSE06's gap passes into these energies.", "At a charge of 0 and −1 at least one starting structure didn't settle, or rearranged the whole cell, and is left out. At a charge of −1 the extra electrons spread widely from each of the search's usual starting structures that settled in PBEsol, whose conduction band lies too low. So three distorted starting structures were relaxed again at a k-point where that band lies 0.06 eV higher. None gave a settled structure with those electrons localised in the gap. A DX centre isn't ruled out.", "The levels on the other site are only for information, and are from r²SCAN's energies, counted from HSE06's valence-band top. On O1 it costs 0.03 eV less in mid-gap, and has (+1/0) at 2.61 eV, though that isn't settled. On O1 the levels aren't settled, since at a charge of −1 a run didn't finish or didn't settle. So a lower state on another site may have been missed."]}, "run_times": {"this_property": ["Our DFT code, r²SCAN single point (19 atoms, 54 k-points): 7 s on 4 vCPUs (Intel Xeon 6975P-C).", "Our DFT code, HSE06 single point with band energies (19 atoms, 54 k-points, bands at 5 k-points): 1.8 min on 16 vCPUs (AMD EPYC).", "Our DFT code, r²SCAN single point with band energies (19 atoms, 100 k-points, bands at 4 k-points): 10 s on 4 vCPUs (Intel Xeon Platinum 8488C).", "Our DFT code, r²SCAN DFPT Γ-point phonons, permittivity and Born charges with their ground state (19 atoms, 81 k-points, further k-points of its own for the field's response): 40 s on 16 vCPUs (AMD EPYC).", "pydefect, finite-size charge corrections, 28 runs: 2 to 4 s each on 4 vCPUs, summing to 84 s.", "Its runs, timed or not, include those on the perfect crystal, and any on an element, but not those behind its hull of competing phases."]}}